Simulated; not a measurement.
{"series": "Wet etching by H₂O₂, keeping its O–O bond, with 3 further water molecules: Ga(OH)₂(H₂O) bound to a metal through O", "what_changes": "the group that leaves", "about": "These values are gathered from the members' own records, and the series may have further members that aren't given here. A pair of members is compared in the methods that have both. The methods disagree on it if two put it in opposite orders, each by more than any stated margin, and it's otherwise too close to tell if one is within that margin. Signs are counted likewise. A percentage is null where the mean size is within the margin. Agreement between methods doesn't show that they're right.", "quantities": [{"quantity": "the free-energy barrier at 25 °C, in kJ/mol, as the largest rise from the separate reactants, their complex or an intermediate", "methods_and_checks": ["Each cluster is a free molecule, whose name gives the bond that breaks after a dash, or as atoms 1 and 2 of its SMILES, and one step's rate isn't a film's etch rate. The functionals' values are def2-TZVPD single points by PySCF 2.15.1, in SMD water unless another continuum is named, on B3LYP-D4's structures, which a learned potential proposed, and with B3LYP-D4's vibrations. Any CCSD(T) is Psi4 1.11's DLPNO, with MP2's correction to the basis limit and ωB97M-V's solvation. The separate reactants are the cluster alone, and the etchant with its waters, each at 1 mol/L but for water, which is pure. Every method's barrier is along the path whose top is the lowest found by ωB97M-V, though it may start from a minimum beside that path, and every method's highest free energy is on that same path, which needn't be the lowest by the other methods. These calculations missed their check against measurements. ωB97M-V's barriers are 13 kJ/mol (17%) off on average for molecules in water, and order 49 of 53 clearly different pairs rightly, but its differences are about as far off as the measured ones are large. Against films' etch rates it's 27 kJ/mol (30%) off for Si, Ge and their compounds, and 44 (54%) too low for metals' oxides. It orders only 24 of 35 clear pairs of films rightly, and wrongly makes nitride faster than silica in dilute HF, and Ge slower than Si in H₂O₂.", "A metal starts with at most four neighbours here, fewer than it has in many solids, and so may react far more easily than its film. Its levels include its uptake of water, which is taken to be fast, so they aren't like for like with a nonmetal's. It can take up only the case's own few waters, which it shares with any second metal, so it may still have too few."], "members": [{"member": "Ga(OH)₂(H₂O)–OIn(OH)₂(H₂O)", "note": "Binding first. The cluster's form has OH(Ga) and OH(Ga)(In) in place of the named form's O(Ga)(In) and OH₂(Ga), since none was found that is clearly lower by ωB97M-V.", "ωB97M-V": 39.1, "PBE0-D3(BJ)": 46.3, "r²SCAN-D4": 38.8, "LC-ωPBE-D3(BJ)": 42.7, "ωB97M-V in C-PCM": 48.8}, {"member": "Ga(OH)₂(H₂O)–OGa(OH)₂(H₂O)", "note": "Binding first. The cluster's form has OH(Ga) and OH(Ga)(Ga) in place of the named form's O(Ga)(Ga) and OH₂(Ga), since none was found that is clearly lower by ωB97M-V.", "ωB97M-V": 34.3, "PBE0-D3(BJ)": 41.3, "r²SCAN-D4": 34.7, "LC-ωPBE-D3(BJ)": 40.6, "ωB97M-V in C-PCM": 31.7}, {"member": "Ga(OH)₂(H₂O)–OZn(OH)(H₂O)₂", "note": "Binding first. The cluster's form has OH(Ga) and OH(Ga)(Zn) in place of the named form's O(Ga)(Zn) and OH₂(Ga), since none was found that is clearly lower by ωB97M-V.", "ωB97M-V": 36.4, "PBE0-D3(BJ)": 51.9, "r²SCAN-D4": 36.7, "LC-ωPBE-D3(BJ)": 46.4, "ωB97M-V in C-PCM": 42.7}, {"member": "Ga(OH)₂(H₂O)–OSn(OH)₃", "note": "Binding first.", "ωB97M-V": 44.7, "PBE0-D3(BJ)": 43.9, "r²SCAN-D4": 41.5, "LC-ωPBE-D3(BJ)": 45.1, "ωB97M-V in C-PCM": 54.0}], "agreement": {"margin": 4.0, "all methods": {"on_each_member's_sign": {"agree": 4, "disagree": 0}, "on_each_pair's_order": {"agree": 0, "disagree": 2, "too_close_to_tell": 4}}, "PBE0-D3(BJ) against ωB97M-V": {"on_each_member's_sign": {"agree": 4, "disagree": 0}, "on_each_pair's_order": {"agree": 1, "disagree": 1, "too_close_to_tell": 4}, "mean_difference": 7.22, "mean_absolute_difference_as_percent_of_the_mean_size": 19.7, "mean_absolute_difference_in_changes_between_members_as_percent_of_their_mean_size": 144.8}, "r²SCAN-D4 against ωB97M-V": {"on_each_member's_sign": {"agree": 4, "disagree": 0}, "on_each_pair's_order": {"agree": 3, "disagree": 0, "too_close_to_tell": 3}, "mean_difference": -0.7, "mean_absolute_difference_as_percent_of_the_mean_size": 2.7, "mean_absolute_difference_in_changes_between_members_as_percent_of_their_mean_size": 33.6}, "LC-ωPBE-D3(BJ) against ωB97M-V": {"on_each_member's_sign": {"agree": 4, "disagree": 0}, "on_each_pair's_order": {"agree": 1, "disagree": 0, "too_close_to_tell": 5}, "mean_difference": 5.08, "mean_absolute_difference_as_percent_of_the_mean_size": 13.1, "mean_absolute_difference_in_changes_between_members_as_percent_of_their_mean_size": 92.9}, "ωB97M-V in C-PCM against ωB97M-V": {"on_each_member's_sign": {"agree": 4, "disagree": 0}, "on_each_pair's_order": {"agree": 4, "disagree": 0, "too_close_to_tell": 2}, "mean_difference": 5.67, "mean_absolute_difference_as_percent_of_the_mean_size": 18.1, "mean_absolute_difference_in_changes_between_members_as_percent_of_their_mean_size": 117.7}}}, {"quantity": "the path's highest free energy above the separate reactants at 25 °C, in kJ/mol", "methods_and_checks": ["Each cluster is a free molecule, whose name gives the bond that breaks after a dash, or as atoms 1 and 2 of its SMILES, and one step's rate isn't a film's etch rate. The functionals' values are def2-TZVPD single points by PySCF 2.15.1, in SMD water unless another continuum is named, on B3LYP-D4's structures, which a learned potential proposed, and with B3LYP-D4's vibrations. Any CCSD(T) is Psi4 1.11's DLPNO, with MP2's correction to the basis limit and ωB97M-V's solvation. The separate reactants are the cluster alone, and the etchant with its waters, each at 1 mol/L but for water, which is pure. Every method's barrier is along the path whose top is the lowest found by ωB97M-V, though it may start from a minimum beside that path, and every method's highest free energy is on that same path, which needn't be the lowest by the other methods. These calculations missed their check against measurements. ωB97M-V's barriers are 13 kJ/mol (17%) off on average for molecules in water, and order 49 of 53 clearly different pairs rightly, but its differences are about as far off as the measured ones are large. Against films' etch rates it's 27 kJ/mol (30%) off for Si, Ge and their compounds, and 44 (54%) too low for metals' oxides. It orders only 24 of 35 clear pairs of films rightly, and wrongly makes nitride faster than silica in dilute HF, and Ge slower than Si in H₂O₂.", "A metal starts with at most four neighbours here, fewer than it has in many solids, and so may react far more easily than its film. Its levels include its uptake of water, which is taken to be fast, so they aren't like for like with a nonmetal's. It can take up only the case's own few waters, which it shares with any second metal, so it may still have too few."], "members": [{"member": "Ga(OH)₂(H₂O)–OIn(OH)₂(H₂O)", "ωB97M-V": -8.2, "PBE0-D3(BJ)": 4.7, "r²SCAN-D4": -21.6, "LC-ωPBE-D3(BJ)": 0.8, "ωB97M-V in C-PCM": -17.9}, {"member": "Ga(OH)₂(H₂O)–OGa(OH)₂(H₂O)", "ωB97M-V": 34.2, "PBE0-D3(BJ)": 31.0, "r²SCAN-D4": 20.3, "LC-ωPBE-D3(BJ)": 39.3, "ωB97M-V in C-PCM": 22.3}, {"member": "Ga(OH)₂(H₂O)–OZn(OH)(H₂O)₂", "ωB97M-V": 26.2, "PBE0-D3(BJ)": 38.9, "r²SCAN-D4": 14.7, "LC-ωPBE-D3(BJ)": 40.2, "ωB97M-V in C-PCM": 21.6}, {"member": "Ga(OH)₂(H₂O)–OSn(OH)₃", "ωB97M-V": -21.8, "PBE0-D3(BJ)": -9.6, "r²SCAN-D4": -38.9, "LC-ωPBE-D3(BJ)": -13.6, "ωB97M-V in C-PCM": -23.9}], "agreement": {"margin": 4.0, "all methods": {"on_each_member's_sign": {"agree": 3, "disagree": 1}, "on_each_pair's_order": {"agree": 5, "disagree": 1}}, "PBE0-D3(BJ) against ωB97M-V": {"on_each_member's_sign": {"agree": 3, "disagree": 1}, "on_each_pair's_order": {"agree": 5, "disagree": 1}, "mean_difference": 8.65, "mean_absolute_difference_as_percent_of_the_mean_size": 45.4, "mean_absolute_difference_in_changes_between_members_as_percent_of_their_mean_size": 24.1}, "r²SCAN-D4 against ωB97M-V": {"on_each_member's_sign": {"agree": 4, "disagree": 0}, "on_each_pair's_order": {"agree": 6, "disagree": 0}, "mean_difference": -14.0, "mean_absolute_difference_as_percent_of_the_mean_size": 61.8, "mean_absolute_difference_in_changes_between_members_as_percent_of_their_mean_size": 8.5}, "LC-ωPBE-D3(BJ) against ωB97M-V": {"on_each_member's_sign": {"agree": 3, "disagree": 0, "too_close_to_tell": 1}, "on_each_pair's_order": {"agree": 5, "disagree": 0, "too_close_to_tell": 1}, "mean_difference": 9.07, "mean_absolute_difference_as_percent_of_the_mean_size": 40.2, "mean_absolute_difference_in_changes_between_members_as_percent_of_their_mean_size": 13.6}, "ωB97M-V in C-PCM against ωB97M-V": {"on_each_member's_sign": {"agree": 4, "disagree": 0}, "on_each_pair's_order": {"agree": 5, "disagree": 0, "too_close_to_tell": 1}, "mean_difference": -7.07, "mean_absolute_difference_as_percent_of_the_mean_size": 31.3, "mean_absolute_difference_in_changes_between_members_as_percent_of_their_mean_size": 17.0}}}, {"quantity": "the free energy of the whole reaction with the neutral reagent, between separate molecules with no explicit water at 25 °C, in kJ/mol", "methods_and_checks": ["Each cluster is a free molecule, whose name gives the bond that breaks after a dash, or as atoms 1 and 2 of its SMILES, and one step's rate isn't a film's etch rate. The functionals' values are def2-TZVPD single points by PySCF 2.15.1, in SMD water unless another continuum is named, on B3LYP-D4's structures, which a learned potential proposed, and with B3LYP-D4's vibrations. Any CCSD(T) is Psi4 1.11's DLPNO, with MP2's correction to the basis limit and ωB97M-V's solvation. The separate reactants are the cluster alone, and the etchant with its waters, each at 1 mol/L but for water, which is pure.", "Against eight measured equilibria, ωB97M-V's net reactions are 28 kJ/mol (109%) too favourable for the four in which HF replaces a borate's OH, and 6 (47%) off on average for the rest."], "members": [{"member": "Ga(OH)₂(H₂O)–OIn(OH)₂(H₂O)", "note": "The form of [OH][Ga]([OH])(<-[OH2])[O][In]([OH])([OH])<-[OH2] that is used has OH(Ga) and OH(Ga)(In) in place of the named form's O(Ga)(In) and OH₂(Ga), since none was found that is clearly lower by ωB97M-V.", "ωB97M-V": 43.7, "PBE0-D3(BJ)": 49.1, "r²SCAN-D4": 47.7, "LC-ωPBE-D3(BJ)": 46.6, "CCSD(T)": 39.9, "ωB97M-V in C-PCM": 53.0}, {"member": "Ga(OH)₂(H₂O)–OGa(OH)₂(H₂O)", "note": "The form of [OH][Ga]([OH])(<-[OH2])[O][Ga]([OH])([OH])<-[OH2] that is used has OH(Ga) and OH(Ga)(Ga) in place of the named form's O(Ga)(Ga) and OH₂(Ga), since none was found that is clearly lower by ωB97M-V.", "ωB97M-V": 47.5, "PBE0-D3(BJ)": 55.0, "r²SCAN-D4": 52.2, "LC-ωPBE-D3(BJ)": 53.4, "CCSD(T)": 43.2, "ωB97M-V in C-PCM": 57.2}, {"member": "Ga(OH)₂(H₂O)–OZn(OH)(H₂O)₂", "note": "The form of [OH][Zn](<-[OH2])(<-[OH2])[O][Ga]([OH])([OH])<-[OH2] that is used has OH(Ga) and OH(Ga)(Zn) in place of the named form's O(Ga)(Zn) and OH₂(Ga), since none was found that is clearly lower by ωB97M-V.", "ωB97M-V": 74.7, "PBE0-D3(BJ)": 82.7, "r²SCAN-D4": 79.7, "LC-ωPBE-D3(BJ)": 79.7, "CCSD(T)": 69.3, "ωB97M-V in C-PCM": 96.6}, {"member": "Ga(OH)₂(H₂O)–OSn(OH)₃", "ωB97M-V": 8.4, "PBE0-D3(BJ)": 12.7, "r²SCAN-D4": 10.0, "LC-ωPBE-D3(BJ)": 11.8, "CCSD(T)": 8.8, "ωB97M-V in C-PCM": 14.3}], "agreement": {"margin": 4.0, "all methods": {"on_each_member's_sign": {"agree": 4, "disagree": 0}, "on_each_pair's_order": {"agree": 5, "disagree": 0, "too_close_to_tell": 1}}, "PBE0-D3(BJ) against ωB97M-V": {"on_each_member's_sign": {"agree": 4, "disagree": 0}, "on_each_pair's_order": {"agree": 5, "disagree": 0, "too_close_to_tell": 1}, "mean_difference": 6.3, "mean_absolute_difference_as_percent_of_the_mean_size": 14.5, "mean_absolute_difference_in_changes_between_members_as_percent_of_their_mean_size": 6.5}, "r²SCAN-D4 against ωB97M-V": {"on_each_member's_sign": {"agree": 4, "disagree": 0}, "on_each_pair's_order": {"agree": 5, "disagree": 0, "too_close_to_tell": 1}, "mean_difference": 3.83, "mean_absolute_difference_as_percent_of_the_mean_size": 8.8, "mean_absolute_difference_in_changes_between_members_as_percent_of_their_mean_size": 5.4}, "LC-ωPBE-D3(BJ) against ωB97M-V": {"on_each_member's_sign": {"agree": 4, "disagree": 0}, "on_each_pair's_order": {"agree": 5, "disagree": 0, "too_close_to_tell": 1}, "mean_difference": 4.3, "mean_absolute_difference_as_percent_of_the_mean_size": 9.9, "mean_absolute_difference_in_changes_between_members_as_percent_of_their_mean_size": 5.2}, "CCSD(T) against ωB97M-V": {"on_each_member's_sign": {"agree": 4, "disagree": 0}, "on_each_pair's_order": {"agree": 5, "disagree": 0, "too_close_to_tell": 1}, "mean_difference": -3.28, "mean_absolute_difference_as_percent_of_the_mean_size": 8.0, "mean_absolute_difference_in_changes_between_members_as_percent_of_their_mean_size": 8.8}, "ωB97M-V in C-PCM against ωB97M-V": {"on_each_member's_sign": {"agree": 4, "disagree": 0}, "on_each_pair's_order": {"agree": 5, "disagree": 0, "too_close_to_tell": 1}, "mean_difference": 11.7, "mean_absolute_difference_as_percent_of_the_mean_size": 26.9, "mean_absolute_difference_in_changes_between_members_as_percent_of_their_mean_size": 23.9}}}]}